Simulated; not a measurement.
{"formula": "Ru2GaAl", "space_group": "Fm-3m", "property": "plasma frequency and Fermi velocity", "method": {"name": "r²SCAN", "program": "The DFT code and BoltzTraP2 26.3.1", "known_error": "In our tests on 28 metals, its plasma frequencies missed the measured ones by 13% in the median and were mostly too high, most of all in the magnets Fe and FeSn, at 1.7 and 2.6 times the measured."}, "notes": ["BoltzTraP2 interpolated the bands from 145 irreducible k-points. The sums over the Fermi surface are at 300 K, without spin–orbit coupling. The plasma frequency is Drude's, unscreened. All electrons are taken to have one mean free path λ, which isn't calculated. Correlations that make electrons heavier are left out."], "caution": "The crystal's structure or ground state is in some doubt; see the notes after the results.", "values": {"plasma_frequency_eV": 7.23, "rms_fermi_velocity_1e5_m_per_s": 5.69, "resistivity_times_mean_free_path_1e-16_ohm_m2": 5.96}, "structure": {"cell": {"a": 5.98}, "sites": [["Ru", "8c", 0.25, 0.25, 0.25], ["Ga", "4a", 0, 0, 0], ["Al", "4b", 0.5, 0.5, 0.5]], "relaxed_in": "r²SCAN", "starting_structure": "a calculated one from the Alexandria database"}, "ground_state": {"method": "r²SCAN", "program": "dft", "energy_above_hull_meV_per_atom": 7, "magnetic_order": "none"}, "notes_on_the_results": {"notes": ["On their own k-mesh, these sums have 0.83 states per eV and atom at the Fermi level.", "The remaining notes are on the crystal's structure and ground state.", "Another structure of this formula, one from Alexandria in space group P4/mmm, lies 5 meV per atom below the crystal."]}, "run_times": {"this_property": ["r²SCAN single point with band energies, 3 runs (4 atoms, 9×9×9 k-mesh): from 5 s (bands at 56 k-points) to 9 s (bands at 320 k-points) on 4 vCPUs (AMD EPYC), summing to 20 s.", "BoltzTraP2, band interpolation and Boltzmann transport, 2 runs (4 atoms, 6 bands): 13 s (56 irreducible k-points) and 16 s (145 irreducible k-points) on 4 vCPUs (AMD EPYC).", "Together these used 3.3 vCPU-minutes."]}}